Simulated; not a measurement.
{"formula": "C4H4N8", "space_group": "P2_1/c", "property": "electric field gradients and quadrupole couplings", "method": {"name": "r²SCAN+rVV10", "program": "dft", "known_error": "In our tests on 74 crystals, 83 quadrupole couplings of various elements lay typically 10% from the measured ones, and within 25% four times in five, though small ones can be far off."}, "notes": ["The gradients are for atoms at rest. Vzz is the tensor's principal value of largest size. A coupling is the size of eQVzz/h, for the isotope's tabulated quadrupole moment Q (Stone, IAEA, INDC(NDS)-0833, 2021). A site's number counts its element's sites in the structure's order.", "Our tests had no ²H, and no ¹⁴N in a molecule. Where water or a CH₃, NH₃ or NH₄ group turns, a measured coupling is an average, and can be far smaller.", "The remaining notes are on the crystal's structure and ground state.", "In a crystal of molecules, the gap in r²SCAN+rVV10 was typically 35 to 45% narrower than by G₀W₀ in our tests."], "caution": "Some of these results are doubtful; see the notes after them.", "structure": {"cell": {"a": 4.894, "b": 6.447, "c": 10.865, "beta": 113.52}, "sites": [["C", "4e", 0.1986, 0.1655, 0.4439], ["C", "4e", 0.2733, 0.6717, 0.1917], ["H", "4e", 0.4121, 0.2089, 0.5201], ["H", "4e", 0.4999, 0.7275, 0.2387], ["N", "4e", 0.0571, 0.7189, 0.5924], ["N", "4e", 0.1129, 0.5336, 0.547], ["N", "4e", 0.1402, -0.0033, 0.3724], ["N", "4e", 0.1612, 0.5001, 0.2142]], "relaxed_in": "r²SCAN+rVV10", "starting_structure": "a measured one from the Crystallography Open Database"}, "values": {"sites": {"C1": {"Vzz_1e21_V_per_m2": -2.84, "asymmetry": 0.16}, "C2": {"Vzz_1e21_V_per_m2": -3.08, "asymmetry": 0.05}, "H1": {"Vzz_1e21_V_per_m2": 2.79, "asymmetry": 0.07, "isotope": "2H", "quadrupole_coupling_size_MHz": 0.193, "highest_NQR_line_MHz": 0.148}, "H2": {"Vzz_1e21_V_per_m2": 2.7, "asymmetry": 0.07, "isotope": "2H", "quadrupole_coupling_size_MHz": 0.187, "highest_NQR_line_MHz": 0.144}, "N1": {"Vzz_1e21_V_per_m2": -6.59, "asymmetry": 0.85, "Vzz_axis": "at 90° to its shortest bond (to N)", "isotope": "14N", "quadrupole_coupling_size_MHz": 3.25, "highest_NQR_line_MHz": 3.14}, "N2": {"Vzz_1e21_V_per_m2": -9.93, "asymmetry": 0.34, "Vzz_axis": "at 43° to its shortest bond (to N)", "isotope": "14N", "quadrupole_coupling_size_MHz": 4.91, "highest_NQR_line_MHz": 4.1}, "N3": {"Vzz_1e21_V_per_m2": -9.35, "asymmetry": 0.38, "Vzz_axis": "at 40° to its shortest bond (to C)", "isotope": "14N", "quadrupole_coupling_size_MHz": 4.62, "highest_NQR_line_MHz": 3.91}, "N4": {"Vzz_1e21_V_per_m2": -9.08, "asymmetry": 0.51, "Vzz_axis": "at 39° to its shortest bond (to C)", "isotope": "14N", "quadrupole_coupling_size_MHz": 4.49, "highest_NQR_line_MHz": 3.93}}}, "ground_state": {"method": "r²SCAN+rVV10", "program": "dft", "energy_above_hull_meV_per_atom": 451, "magnetic_order": "none"}, "notes_on_the_results": {"notes": ["By Löwdin's projections, N2's p orbital along the axis of Vzz holds 1.46 electrons, and the two across it 1.03 each on average; N3's p orbital along the axis of Vzz holds 1.55 electrons, and the two across it 1.10 each on average; N4's p orbital along the axis of Vzz holds 1.55 electrons, and the two across it 1.11 each on average. These counts move charge from anions to cations, so they compare only between sites with like neighbours, and to about 0.03 electron. In our tests such counts followed large changes of a gradient, but not always those of about 10%.", "Where the asymmetry is near 1, Vzz's sign and axis say little.", "The remaining notes are on the crystal's structure and ground state.", "Its volume ends 7% smaller than in the measured structure from which it began. The calculation leaves out thermal and zero-point expansion."]}, "run_times": {"this_property": ["r²SCAN+rVV10 single point with electric field gradients (32 atoms, 120 k-points): 10 s on 16 vCPUs (AMD EPYC).", "r²SCAN+rVV10 single point (32 atoms, 120 k-points): 13 s on 16 vCPUs (AMD EPYC).", "Together these used 6.1 vCPU-minutes."]}}